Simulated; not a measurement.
{"formula": "C13H15N3O2S", "space_group": "P-1", "property": "band gap under pressure", "method": {"name": "r²SCAN+rVV10, from cells of slightly less and more volume with the shape and atoms relaxed, at 0 K", "program": "dft", "known_error": "In our tests of r²SCAN on nine mostly stiff crystals without moments, the gap's dE/d ln V was on average 1.0 eV from the measured one and its dE/dP 7 meV per GPa, though a soft crystal's error per GPa can be many times that."}, "notes": ["Its molecules, chains or layers are only weakly bound to one another, so the modulus, and any slope per GPa, is rough.", "The remaining notes are on the crystal's structure and ground state.", "In a crystal of molecules, the gap in r²SCAN+rVV10 was typically 35 to 45% narrower than by G₀W₀ in our tests."], "caution": "Some of these results are doubtful; see the notes after them.", "values": {"gap_slope_with_pressure_meV_per_GPa": -66.1, "gap_slope_with_log_volume_eV": 0.93, "least_direct_gap_slope_with_log_volume_eV": 0.76, "hydrostatic_bulk_modulus_GPa": 14.1}, "structure": {"cell": {"a": 5.724, "b": 8.92, "c": 12.37, "alpha": 92.4, "beta": 94.03, "gamma": 89.85}, "sites": [["C", "2i", 0.037, 0.3895, 0.2346], ["C", "2i", 0.061, 0.7658, 0.9277], ["C", "2i", 0.0718, 0.76, 0.2658], ["C", "2i", 0.0847, 0.9313, 0.2836], ["C", "2i", 0.1125, 0.71, 0.8247], ["C", "2i", 0.1477, 0.2791, 0.0309], ["C", "2i", 0.2142, 0.6519, 0.4431], ["C", "2i", 0.2314, 0.8675, 0.9921], ["C", "2i", 0.2402, 0.4357, 0.1904], ["C", "2i", 0.2972, 0.3805, 0.0886], ["C", "2i", 0.3085, 0.7793, 0.5214], ["C", "2i", 0.3124, 0.9909, 0.2638], ["C", "2i", 0.4464, 0.1897, 0.4896], ["H", "2i", -0.0093, 0.4335, 0.3132], ["H", "2i", 0.0505, 0.0177, 0.77], ["H", "2i", 0.0262, 0.6423, 0.4518], ["H", "2i", 0.0442, 0.9658, 0.366], ["H", "2i", 0.1018, 0.2765, 0.7149], ["H", "2i", 0.09, 0.7305, 0.1804], ["H", "2i", 0.1442, 0.944, 0.0473], ["H", "2i", 0.1951, 0.2359, 0.9521], ["H", "2i", 0.2108, 0.8831, 0.5091], ["H", "2i", 0.2728, 0.7453, 0.7916], ["H", "2i", 0.2884, 0.7485, 0.6048], ["H", "2i", 0.2997, 0.5476, 0.4655], ["H", "2i", 0.332, 0.9331, 0.9391], ["H", "2i", 0.3568, 0.8023, 0.0418], ["H", "2i", 0.4566, 0.4163, 0.0552], ["O", "2i", 0.424, 0.5027, 0.6567], ["O", "2i", 0.4699, 0.3454, 0.8175], ["N", "2i", 0.2522, 0.1636, 0.5007], ["N", "2i", 0.2517, 0.6792, 0.3298], ["N", "2i", 0.4967, 0.0343, 0.2491], ["S", "2i", 0.4251, 0.569, 0.2625]], "relaxed_in": "r²SCAN+rVV10", "starting_structure": "a measured one from the Crystallography Open Database"}, "ground_state": {"method": "r²SCAN+rVV10", "program": "dft", "energy_above_hull_meV_per_atom": 246, "band_gap_eV": 4.41, "magnetic_order": "none"}, "notes_on_the_results": {"notes": ["With 2% less and more volume (steps of 0.02 in ln V), and the shape and atoms relaxed, the pressure changes by +0.31 and −0.26 GPa, which is a bulk modulus of 14.1 GPa. Each 1% of volume changes a by 0.22%, b by 0.40% and c by 0.41%, and the angles too.", "The r²SCAN+rVV10 gap changes by −19 meV when squeezed and by +18 meV when stretched, so dE/d ln V is 0.93 eV and dE/dP is −66.1 meV per GPa.", "The least direct gap changes by −16 meV when squeezed and by +14 meV when stretched, so its dE/d ln V is 0.76 eV and its dE/dP is −53.7 meV per GPa.", "A slope of under 1 eV in the volume is within the method's error, so even its sign is unsure.", "The remaining notes are on the crystal's structure and ground state.", "Its volume ends 7% smaller than in the measured structure from which it began. The calculation leaves out thermal and zero-point expansion."]}, "run_times": {"this_property": ["r²SCAN+rVV10 relaxation in a fixed cell, 11 runs (68 atoms, 80 k-points): from 35 s (5 steps) to 4.6 min (9 steps) on 16 vCPUs, summing to 24 min.", "r²SCAN+rVV10 single point with band energies, 3 runs (68 atoms, 16 k-points): from 11 s to 55 s (both of those: bands at 48 k-points) on 16 vCPUs, summing to 1.7 min.", "Together these used 7.0 vCPU-hours."]}}